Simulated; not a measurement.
{"formula": "Ti2FeIr2AgAl2", "space_group": "P-4m2", "property": "Mössbauer parameters", "of": {"nucleus": "193Ir"}, "method": {"name": "r²SCAN", "program": "dft", "known_error": "These runs use the DFT code's usual PAW data, as the ground state did."}, "notes": ["The hyperfine field rests on the calculated magnetic order, leaves out its orbital and dipolar parts, which can be as large, and isn't given as a value. It has hardly been tested at this nucleus, and may be several times off.", "Spin–orbit coupling is left out, which can move the gradients at and beside Ir. In our tests it moved some heavy elements' by next to nothing, and Bi's in Bi₂Se₃ by over half.", "The gradients are those of the magnetic state, whose order, uneven filling of the orbitals or slight distortion can give a site a gradient or an asymmetry that the structure's symmetry forbids.", "The remaining notes are on the crystal's structure and ground state.", "r²SCAN puts the magnetic metals Cr, Fe and Co too low in energy beside many of their compounds, so one that has been made can seem unstable, most of all where that element is among its competing phases.", "r²SCAN can give a metal moments that are too large, or that the real one lacks, and can choose the wrong order."], "caution": "Some of these results are doubtful; see the notes after them.", "structure": {"cell": {"a": 4.297, "c": 6.218}, "sites": [["Ti", "2g", 0, 0.5, 0.2344], ["Fe", "1a", 0, 0, 0], ["Ir", "1b", 0.5, 0.5, 0], ["Ir", "1d", 0, 0, 0.5], ["Ag", "1c", 0.5, 0.5, 0.5], ["Al", "2g", 0, 0.5, 0.7588]], "relaxed_in": "r²SCAN", "starting_structure": "a calculated one from the Open Quantum Materials Database"}, "values": {"sites": {"Ir1": {"isomer_shift_mm_per_s": 1.46, "quadrupole_splitting_mm_per_s": 1.22, "Vzz_1e21_V_per_m2": 7.93, "asymmetry": 0, "Vzz_axis": "along c", "contact_hyperfine_field_T": null}, "Ir2": {"isomer_shift_mm_per_s": 0.82, "quadrupole_splitting_mm_per_s": -1.22, "Vzz_1e21_V_per_m2": -7.9, "asymmetry": 0, "Vzz_axis": "along c", "contact_hyperfine_field_T": null}}, "mean_isomer_shift_mm_per_s": 1.14}, "ground_state": {"method": "r²SCAN", "program": "dft", "energy_above_hull_meV_per_atom": 90, "magnetic_order": "antiferromagnetic"}, "notes_on_the_results": {"notes": ["The parameters are for atoms at rest. Velocities are for the γ ray of 73 keV. The splitting has the sign of eQVzz, for the ground level's tabulated quadrupole moment Q of +751 mb (Stone, IAEA, INDC(NDS)-0833, 2021). A site's number counts its element's sites in the structure's order.", "At Ir1, a coarser mesh of k-points changes the quadrupole splitting by 0.12 mm/s.", "At Ir1 the calculation gives a contact hyperfine field of zero.", "At Ir2 the calculation gives a contact hyperfine field of size 1.9 T.", "By Löwdin's projections in the DFT code, Ir1's d orbitals hold 8.07 electrons, and dxy + dx²−y² − (dxz + dyz)/2 − dz² is −0.07, with z along the axis of Vzz; Ir2's d orbitals hold 8.15 electrons, and dxy + dx²−y² − (dxz + dyz)/2 − dz² is +0.06, with z along the axis of Vzz. These counts move charge from anions to cations, so they compare only between sites with like neighbours, and to about 0.03 electron. A positive imbalance makes Vzz more positive, but uneven p orbitals, which aren't counted, often outweigh it.", "The isomer shift is against Ir metal, from the density at the nucleus by a straight line that is fitted to the measured shifts of 7 sites. So few sites make the known error itself unsure, and five of them are complex ions, which we calculated in salts of our own choice."]}, "run_times": {"this_property": ["r²SCAN single point with electric field gradients (16 atoms, 810 k-points, spin-polarised): 90 s on 16 vCPUs (Intel Xeon).", "r²SCAN single point with electric field gradients on a coarser k-mesh as a check (16 atoms, 392 k-points, spin-polarised): 3.4 min on 4 vCPUs (Intel Xeon).", "r²SCAN single point (16 atoms, 392 k-points, spin-polarised): 61 s on 16 vCPUs (AMD EPYC).", "Together these used 54 vCPU-minutes."]}}